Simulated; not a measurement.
{"formula": "TaNb2Co9", "space_group": "R-3m", "property": "magnetic ground state among collinear orders", "method": {"name": "r²SCAN", "program": "dft", "known_error": "On metals of V to Ni other than oxides and halides in our tests, it told rightly whether a magnet has a net moment or is an antiferromagnet in 82 of 96, made strong magnets' net moments 14% too large on average, and gave moments to 13 of 22 that have no magnetic order. Its competing phases and elements may have used any of our builds. Put on one zero, their energies agreed within 0.13 meV per atom in nine of ten, but about one magnetic run in fifty ended in another state."}, "notes": ["The moments are spins alone, and a site's is that within a sphere whose radius is about 0.4 of its atom's shortest bond.", "A label such as Co1 counts that element's sites, in the structure's order.", "The values with spin–orbit coupling rest on a further run, with no atom moved and the spins started along c. All the others leave it out.", "Moments that are too large can reverse the polarisation's sign, as they do in iron.", "r²SCAN puts the magnetic metals Cr, Fe and Co too low in energy beside many of their compounds, so one that has been made can seem unstable, most of all where that element is among its competing phases.", "In our tests r²SCAN made most magnetic metals' net moments too large, a few by over half. A weak moment can be several times too large, and even a large one may not be real."], "caution": "Some of these results are doubtful; see the notes after them.", "values": {"magnetic_order": "ferromagnetic", "kind_of_order_is_decided_in_this_method": true, "net_moment_μB_per_formula_unit": 5.56, "magnetisation_T": 0.45, "site_moments_μB": {"Ta": -0.28, "Nb": -0.34, "Co1": 0.99, "Co2": 0.8}, "spin_polarisation_at_fermi_level_percent": -90, "with_spin_orbit": {"sizes_of_spin_moments_μB": {"Ta": 0.28, "Nb": 0.34, "Co": {"from": 0.8, "to": 0.99}}, "net_spin_moment_μB_per_formula_unit": 5.61}, "without_it_on_the_same_k_points": {"sizes_of_spin_moments_μB": {"Ta": 0.28, "Nb": 0.34, "Co": {"from": 0.8, "to": 0.99}}, "net_spin_moment_μB_per_formula_unit": 5.59}, "list_of_orders": [{"order": "parallel spins", "energy_meV_per_magnetic_atom": 0}, {"order": "spins opposed in none of the Co1–Co2 pairs at 2.52 Å and all of the Co2–Co2 pairs at 2.54 Å", "energy_meV_per_magnetic_atom": 13.9}, {"order": "spins opposed in half of the Co1–Co2 pairs at 2.52 Å and half of the Co2–Co2 pairs at 2.54 Å", "energy_meV_per_magnetic_atom": 16.0}]}, "structure": {"cell": {"a": 5.134, "c": 18.715}, "sites": [["Ta", "3a", 0, 0, 0], ["Nb", "6c", 0, 0, 0.2179], ["Co", "9e", 0.5, 0, 0], ["Co", "18h", 0.1579, 0.8421, 0.5565]], "relaxed_in": "r²SCAN", "starting_structure": "a calculated one from the Open Quantum Materials Database"}, "ground_state": {"method": "r²SCAN", "program": "dft", "energy_above_hull_meV_per_atom": 35}, "notes_on_the_results": {"notes": ["By their coarse meshes of k-points, the list's energies can be several meV off.", "The polarisation is averaged over about 0.1 eV, and is negative since it favours the minority spin.", "The opposed moments on Ta and Nb are too small to count in the order's name, and over 0.5 μB they would make it ferrimagnetic.", "This is the lowest state found from 13 collinear starts. The list's distances and energies, per Co, are from rougher runs with fewer k-points, on the structure relaxed from parallel spins. With the two compared states relaxed and with the full k-points, the best other state lies 13.4 meV per Co higher. The list leaves out the state without moments, which lies at +46."]}}